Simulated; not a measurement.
{"formula": "C12H16O5", "space_group": "P-1", "property": "orbital make-up of the electronic states", "method": {"name": "r²SCAN+rVV10, with Löwdin's projections of the states", "program": "our DFT code", "known_error": "In our tests on 61 crystals, our DFT code and VASP agreed within 0.05 eV on a centre and 1 point on a share nine times in ten, but another choice of orbitals often changes a share by 10 to 60% of itself, and typically moves a centre by 0.1 eV, or by 0.3 for an early metal's d and 0.7 for a metal's p."}, "notes": ["Our DFT code projects the states on free atoms' orbitals, made orthogonal by Löwdin's method, and our own script averages over energy, so counts and shares are approximate.", "A shell's centre is the mean energy of the middle 80% of its filled states, over all its element's atoms, and its marks are the means around their 10% and 90% points. Its count includes its share of the bonds, so a formally empty shell has one too.", "What a shell has below the lowest energy that is counted, as in the 2s bands of N, O and F, is left out, so its count can be short.", "Energies are from the valence-band top, and states are counted down to −12 eV. A shell may have gaps between its marks, so its centre is a mean and needn't be a level. Weight in a distant band can pull a mark far out, and the centre too.", "The shares of the highest filled and the lowest empty state are means over any states that are degenerate with them. Those within 0.3 eV can differ, since a flatter band nearby can outweigh that state.", "The rest of the states lies in shells that aren't named, such as most elements' outer s, or in no orbital, as between the atoms.", "The remaining notes are on the crystal's structure and ground state.", "In a crystal of molecules, the gap in r²SCAN+rVV10 was typically 35 to 45% narrower than by G₀W₀ in our tests."], "structure": {"cell": {"a": 6.155, "b": 9.826, "c": 10.56, "alpha": 112.09, "beta": 95.37, "gamma": 103.15}, "sites": [["C", "2i", 0.002, 0.2931, 0.4149], ["C", "2i", 0.0054, 0.1824, 0.0638], ["C", "2i", 0.0389, 0.3318, 0.8837], ["C", "2i", 0.0581, 0.3013, 0.6369], ["C", "2i", 0.0571, 0.4094, 0.7849], ["C", "2i", 0.1734, 0.7381, 0.0987], ["C", "2i", 0.1634, 0.8258, 0.4457], ["C", "2i", 0.19, 0.8136, 0.0103], ["C", "2i", 0.2272, 0.7967, 0.5753], ["C", "2i", 0.2181, 0.2544, 0.0493], ["C", "2i", 0.2342, 0.3272, 0.9589], ["C", "2i", 0.3544, 0.9369, 0.7048], ["H", "2i", -0.0074, 0.122, 0.1312], ["H", "2i", 0.0083, 0.6346, 0.6409], ["H", "2i", 0.0854, 0.5424, 0.2203], ["H", "2i", 0.1047, 0.2166, 0.3687], ["H", "2i", 0.1357, 0.9388, 0.4775], ["H", "2i", 0.2136, 0.5038, 0.8211], ["H", "2i", 0.2554, 0.0192, 0.7342], ["H", "2i", 0.2972, 0.8222, 0.385], ["H", "2i", 0.3263, 0.732, 0.1538], ["H", "2i", 0.3568, 0.8686, -0.0008], ["H", "2i", 0.337, 0.5515, 0.6109], ["H", "2i", 0.3709, 0.2543, 0.1094], ["H", "2i", 0.392, 0.9048, 0.7907], ["H", "2i", 0.3998, 0.381, 0.9458], ["H", "2i", 0.5017, 0.3343, 0.6145], ["H", "2i", 0.5154, 0.9924, 0.6862], ["O", "2i", 0.1052, 0.3904, 0.5578], ["O", "2i", 0.224, 0.2209, 0.6327], ["O", "2i", 0.3673, 0.6938, 0.5287], ["O", "2i", 0.4466, 0.653, 0.6387], ["O", "2i", 0.4437, 0.3337, 0.698]], "relaxed_in": "r²SCAN+rVV10", "starting_structure": "a measured one from the Crystallography Open Database"}, "values": {"filled_shells": {"C 2p": {"electrons_per_atom": 2.8, "centre_eV": -4.52, "lower_mark_eV": -8.7, "upper_mark_eV": -1.0}, "H 1s": {"electrons_per_atom": 0.6, "centre_eV": -5.21, "lower_mark_eV": -9.4, "upper_mark_eV": -2.5}, "O 2p": {"electrons_per_atom": 4.3, "centre_eV": -4.06, "lower_mark_eV": -8.4, "upper_mark_eV": -1.0}}, "shares_within_0.3_eV_of_the_valence_band_top_percent": {"C 2p": 95, "O 2p": 2, "H 1s": 2, "the rest": 1}, "shares_within_0.3_eV_of_the_conduction_band_bottom_percent": {"C 2p": 72, "O 2p": 14, "H 1s": 4, "the rest": 11}, "shares_of_the_highest_filled_state_percent": {"C 2p": 95, "O 2p": 2, "H 1s": 2, "the rest": 1}, "shares_of_the_lowest_empty_state_percent": {"C 2p": 66, "O 2p": 17, "H 1s": 5, "the rest": 12}}, "ground_state": {"method": "r²SCAN+rVV10", "program": "our DFT code", "energy_above_hull_meV_per_atom": 338, "magnetic_order": "none"}, "notes_on_the_results": {"notes": ["The remaining notes are on the crystal's structure and ground state.", "Its volume ends 5% smaller than in the measured structure from which it began. The calculation leaves out thermal and zero-point expansion."]}, "run_times": {"this_property": ["Our DFT code, r²SCAN+rVV10 single point with density of states (66 atoms, 45 k-points, 420-point k-mesh for the density of states): 2.7 min on 16 vCPUs (AMD EPYC)."]}}